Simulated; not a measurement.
{"formula": "RhPb", "space_group": "P6/mmm", "property": "relaxed structure and ground state", "method": {"name": "r²SCANh", "program": "dft", "in_general": "The crystal is relaxed with density functional theory in a plane-wave PAW code, using r²SCANh, a hybrid of r²SCAN with a tenth of exact exchange, with spin. DFT starts from a learned potential's guess (PET-MAD or PET-OMat) where that lies near the starting structure, and from the starting structure too where the guess goes far. A few collinear magnetic orders are tried wherever a moment survives, and the relaxation keeps the starting symmetry unless such an order lowers it. All this is at 0 K, for perfectly ordered crystals, without zero-point energy, spin–orbit coupling, a Hubbard U or long-range dispersion forces. Here r²SCAN relaxes each crystal first and searches its magnetic orders. r²SCANh then relaxes it again on a coarser k-mesh, and its energy is corrected to the usual mesh by the change that r²SCAN shows between the two. That leaves an error of about 2 meV per atom in an insulator, and up to 20 in a metal. Where both functionals give a crystal no moments and a gap of over 0.15 eV, and r²SCAN shows that the coarser mesh displaces its structure, that is corrected in the same way."}, "notes": ["r²SCANh began from r²SCAN's result, and ran on a coarser k-mesh. Its energy is corrected to the usual mesh by the change that r²SCAN shows between the two, which in a metal leaves it uncertain by 5 to 20 meV per atom."], "structure": {"cell": {"a": 5.683, "c": 4.445}, "sites": [["Rh", "3f", 0.5, 0, 0], ["Pb", "1a", 0, 0, 0], ["Pb", "2d", "1/3", "2/3", 0.5]], "relaxed_in": "r²SCANh", "starting_structure": "a measured one from the Crystallography Open Database", "before_relaxation": {"space_group": "P6/mmm", "cell": {"a": 5.678, "c": 4.428}, "sites": [["Rh", "3f", 0.5, 0, 0], ["Pb", "1a", 0, 0, 0], ["Pb", "2d", "1/3", "2/3", 0.5]]}}, "values": {"volume_Å3_per_atom": 20.72, "density_g_per_cm3": 12.43, "formation_energy_eV_per_atom": -0.24, "band_gap_eV": 0.0, "magnetic_order": "none"}, "measured": ["Measured at an unlisted temperature: a = 5.678 Å and c = 4.428 Å (Zeitschrift für Metallkunde 63, 751, 1972; COD 1537877). The relaxed volume is 0.6% larger."], "notes_on_the_results": {"notes": ["Relaxed RhPb: space group P6/mmm, 6 atoms in the primitive cell, 20.72 Å³ per atom, 12.43 g/cm³", "Neighbours: Rh has 6 Pb (4 at 2.76 and 2 at 2.84 Å) and 4 Rh at 2.84 Å. Pb1 has 6 Rh at 2.84 Å. Pb2 has 6 Rh at 2.76 Å and 3 Pb at 3.28 Å.", "Formation energy: −0.240 eV per atom, from fcc Rh (space group Fm-3m) and fcc Pb (space group Fm-3m).", "Magnetism: no moments. No lower state with moments came from a search in r²SCAN, or from a start with high spins in r²SCANh.", "r²SCAN had relaxed the crystal to 20.95 Å³ per atom.", "Band gap (r²SCANh): none, so it is a metal."]}, "run_times": {"this_calculation": ["r²SCAN single point, 7 runs (6 atoms): from 5 s (150 k-points) to 9 s (891 k-points) on 4 vCPUs (AMD EPYC), summing to 53 s.", "r²SCAN relaxation (6 atoms, 441 k-points, 5 steps): 15 s on 4 vCPUs (AMD EPYC).", "r²SCAN relaxation (6 atoms, 891 k-points, 4 steps): 6 s on 16 vCPUs (AMD EPYC).", "r²SCANh single point, 3 runs (6 atoms, 150 k-points): from 34 s to 2.5 min (spin-polarised) on 16 vCPUs, summing to 4.9 min.", "r²SCANh relaxation (6 atoms, 150 k-points, 4 steps): 72 s on 16 vCPUs (AMD EPYC).", "Together these used 1.7 vCPU-hours."]}}